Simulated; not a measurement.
{"material": "P4/mmm PdHg(110) on Fm-3m AcH₂(111)", "family": "joints between two conductors", "design": {"substrate": "AcH2", "film": "PdHg", "fit": 1}, "method": "One abrupt interface between two stoichiometric slabs in vacuum, at 0 K, with the film strained to the substrate. Indices are on the axes of each space group's standard setting. Each crystal was relaxed beforehand in r²SCAN+rVV10 in VASP. The learned potential PET-MAD ranked its faces and endings, and with D3 chose the arrangement, and but for magnetic metals and some other magnets set the film's thinning and inner displacements and each slab's far face, which DFT holds as they are. r²SCAN+rVV10 in our DFT code (PAW, 480 eV, dipole correction) relaxed up to 6 Å on each side of the interface, and the same atoms of each slab alone, for up to three pairs of endings. The values are those of the pair with the highest work of separation less the cost of its two cuts, which is the potential's less what the bare slabs gain in DFT.", "check_against_measurements": {"summary": "The works were compared with published values for 30 pairs. The 6 pairs of solid elements, whose values rest on estimated surface energies, were 0.27 J/m² off (root mean square), but the 24 of a metal on a carbide, nitride or boride, mostly measured as liquid drops and then raised by 28% (the median by which the solid metals' calculated surface energies exceed their liquids' measured surface tensions), were 1.3 J/m² too high on average, and their differences hardly beat predicting none (1.15 against 1.26 J/m²). The work functions of 41 faces, nearly all of elements, were 0.31 eV off, and 0.11 eV too low on average. Works between other compounds, and the distance, are unchecked. About a fifth of the library was added after this comparison: most of its magnets, ordered alloys and semimetals, every crystal of over 24 atoms, and those with Pr, Nd or a noble gas.", "properties": {"work of separation": {"bar": "missed, with an error in a change of 1.18 J/m², against a bar of 0.45 and 1.44 for predicting no change", "least_change_taken_as_resolved": "1.45 J/m²"}, "contact potential": {"bar": "missed, with an error in a change of 0.41 eV, against a bar of 0.30 and 0.82 for predicting no change", "least_change_taken_as_resolved": "0.45 eV"}}}, "warnings": ["Nothing tests how far the two crystals would react in time, or whether this interface could be grown. Other faces, endings or oxygen contents can give very different values."], "caution": "Some of these results are doubtful; see the notes after them.", "substrate": {"formula": "AcH2", "space_group": "Fm-3m", "lattice_lengths_A": [5.901, 5.901, 5.901], "face": "(111)", "cells_in_the_ending": 1, "outer_planes_before_relaxing": "H, Ac at 0.9 Å, H at 1.7 Å", "on_the_relaxed_bare_face": "each element's outermost atom lies at a depth of 0.0 Å for H and 0.9 Å for Ac", "bare_work_function_eV": 2.3}, "film": {"formula": "PdHg", "space_group": "P4/mmm", "lattice_lengths_A": [3.03, 3.03, 3.791], "face": "(110)", "cells_in_the_ending": 1, "outer_planes_before_relaxing": "PdHg, PdHg at 2.1 Å", "on_the_relaxed_bare_face": "each element's outermost atom lies at a depth of 0.0 Å for Hg and 0.4 Å for Pd", "note": "The lattice lengths are the unstrained crystal's, and the bare levels the strained film's.", "bare_work_function_eV": 4.61}, "fit": "2 cells of PdHg(110) on 2 of AcH₂(111), with [1-10] along [10-1], in 30.2 Å² and 48 atoms; the film is strained by −2.6% and −4.7% in the plane and +5.0% along its normal", "values": {"work_of_separation_J_per_m2": 1.95, "shortest_distance_across_A": 2.96, "contact_potential_eV": 2.31}, "standard_errors": {}, "definitions": {"work_of_separation_J_per_m2": "The energy to part the interface into two relaxed slabs, with the film still strained.", "shortest_distance_across_A": "The shortest distance between an atom of the substrate and one of the film.", "contact_potential_eV": "The film's work function less the substrate's, on the bare faces that join."}, "search": ["the learned potential PET-MAD, with D3's dispersion, relaxed 32 placings, and has a work of separation of 1.93 J/m² for this one", "AcH₂ ends, before relaxing and in one cell of its face, in H, Ac at 0.9 Å, H at 1.7 Å", "PdHg ends, before relaxing and in one cell of its face, in PdHg, PdHg at 2.1 Å", "PdHg's (110) is (100) on the fcc-like axes that are often used for it"], "other_endings": [], "bonding": "shortest distance across 2.96 Å (Pd–Ac, the film's atom first); contacts within 1.17 times their covalent radii and 0.7 Å of both atoms' shortest: Pd–Ac 9.9 per nm² at 2.96–3.47 Å, Hg–Ac 6.6 per nm² at 3.26–3.29 Å", "structure": {"cell_A": [[4.173, 0.0, 0.0], [0.0, 7.228, 0.0], [0.0, 0.0, 38.4]], "symbols": "H Ac H H Ac H H Ac H H Ac H H Ac H H Ac H H Ac H H Ac H Pd Hg Pd Hg Pd Hg Pd Hg Pd Hg Pd Hg Pd Hg Pd Hg Pd Hg Pd Hg Pd Hg Pd Hg", "substrate_atoms": 24, "positions_from_the_learned_potential_A": [[4.17, 2.42, 6.58], [4.17, 0.0, 7.34], [2.07, 1.21, 8.15], [0.0, 0.01, 9.82], [2.09, 1.21, 10.7], [0.0, 2.41, 11.5], [2.09, 1.2, 13.21], [4.17, 2.4, 13.98], [4.17, 7.22, 14.92], [0.01, 2.38, 16.54], [0.01, 7.22, 17.68], [2.09, 1.2, 17.68], [2.08, 6.03, 6.58], [2.08, 3.62, 7.34], [4.16, 4.82, 8.15], [2.09, 3.62, 9.82], [0.0, 4.82, 10.7], [2.09, 6.02, 11.5], [0.0, 4.82, 13.21], [2.09, 6.03, 13.99], [2.08, 3.61, 14.87], [2.09, 6.06, 16.56], [2.09, 3.63, 17.48], [0.0, 4.83, 17.59], [2.12, 0.11, 31.4], [0.04, 1.92, 31.82], [0.04, 0.12, 29.31], [2.12, 1.92, 29.3], [2.12, 0.12, 27.08], [0.04, 1.92, 27.07], [0.04, 0.11, 24.84], [2.12, 1.92, 24.84], [2.13, 0.1, 22.61], [0.04, 1.97, 22.63], [0.04, 0.13, 20.58], [2.13, 1.9, 20.26], [2.12, 3.73, 31.4], [0.04, 5.53, 31.82], [0.04, 3.73, 29.31], [2.12, 5.54, 29.3], [2.12, 3.73, 27.08], [0.04, 5.54, 27.07], [0.04, 3.73, 24.86], [2.12, 5.54, 24.83], [2.13, 3.74, 22.58], [0.04, 5.49, 22.59], [0.04, 3.7, 20.29], [2.12, 5.56, 20.16]], "relaxed_positions_A": [[4.17, 2.42, 6.58], [4.17, 0.0, 7.34], [2.07, 1.21, 8.15], [0.0, 0.01, 9.82], [2.09, 1.21, 10.7], [0.0, 2.41, 11.5], [2.09, 1.2, 13.21], [4.17, 2.4, 14.01], [4.17, 7.25, 14.93], [0.0, 2.39, 16.58], [0.0, 7.25, 17.54], [2.09, 1.2, 16.97], [2.08, 6.03, 6.58], [2.08, 3.62, 7.34], [4.16, 4.82, 8.15], [2.09, 3.62, 9.82], [0.0, 4.82, 10.7], [2.09, 6.02, 11.5], [0.0, 4.82, 13.21], [2.09, 6.03, 14.04], [2.09, 3.61, 14.85], [2.09, 6.08, 16.62], [2.09, 3.64, 17.38], [0.0, 4.87, 16.53], [2.12, 0.09, 31.35], [0.04, 1.89, 31.77], [0.04, 0.09, 29.27], [2.12, 1.9, 29.25], [2.12, 0.09, 27.03], [0.03, 1.9, 27.03], [0.03, 0.09, 24.78], [2.12, 1.9, 24.78], [2.12, 0.08, 22.59], [0.03, 1.96, 22.49], [0.04, 0.09, 20.5], [2.12, 1.84, 20.1], [2.12, 3.7, 31.35], [0.04, 5.51, 31.77], [0.04, 3.7, 29.27], [2.12, 5.51, 29.25], [2.12, 3.7, 27.03], [0.03, 5.51, 27.03], [0.03, 3.7, 24.79], [2.12, 5.51, 24.78], [2.12, 3.7, 22.53], [0.03, 5.44, 22.47], [0.03, 3.69, 20.13], [2.12, 5.55, 20.06]], "largest_force_eV_per_A": 0.068}, "notes_on_the_results": {"warnings": ["The joined cell has rearranged, moving an atom of H in AcH₂ by 1.8 Å, and another search could end elsewhere."]}, "run_times": ["structure search with the learned potential PET-MAD and D3 (48 atoms): 86 s on 16 vCPUs (AMD EPYC).", "r²SCAN+rVV10 relaxation of a slab in our DFT code, 2 runs (24 to 48 atoms): 77 to 406 s each on 16 vCPUs (Intel Xeon).", "r²SCAN+rVV10 single point of a slab in our DFT code, 2 runs (24 to 48 atoms): 39 to 263 s each on 16 vCPUs (Intel Xeon).", "r²SCAN+rVV10 relaxation of a slab in our DFT code (24 atoms): 31 s on 16 vCPUs (Intel Xeon).", "r²SCAN+rVV10 single point of a slab in our DFT code (24 atoms): 77 s on 16 vCPUs (Intel Xeon)."]}